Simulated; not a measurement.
{"formula": "Ba2Zn2Ga2Cr7Sn2O22", "space_group": "P-3m1", "property": "lattice thermal conductivity", "of": {"temperature_K": 600}, "method": {"name": "the phonons' Boltzmann equation with three-phonon, four-phonon and isotope scattering but none by electrons or spins, and wave-like tunnelling between branches, on forces from r²SCAN+U", "program": "The DFT code, phono3py 4.13 and FourPhonon 1.3, with our own scripts for the force constants", "known_error": "In our test on six metals, against the lattice's part in published calculations that have the electrons' scattering, three came within 15% and three were about 2 to 4 times too high, and four carbides and nitrides that we checked for their high values were 4 to 9 times too high."}, "notes": ["The crystal is taken as perfectly ordered, and any mixing of its elements on one kind of site, as in a solid solution, would usually lower the conductivity, and greatly if their masses differ widely.", "The conductivity is a mean over directions, for the perfect lattice as it is at 0 K, whether or not that survives to this temperature.", "The force constants were fitted to the forces in 40 randomly displaced supercells, without the long-range forces of Born charges, which need a gap.", "The forces are those of the ferrimagnetic state that was calculated, at 0 K. Heat that the spins carry is left out, and so is their scattering of phonons. That scattering would lower the lattice's part, above all where the spins are disordered.", "The strongest bonds set the cubic forces' share, which says little of a loosely held atom.", "The carriers' medians are weighted by the heat that each mode carries, and that of the free path needn't be the product of the other two. These medians follow whichever modes still carry the heat, so more scattering can raise them.", "The carriers' speed along a direction is only its part that way, and the figures that name no direction are of the mean.", "Branches are counted from the lowest at each wavevector.", "The phonons' mesh has 147 wavevectors, and a listed mode's share of the heat is that of all its equivalent wavevectors together. The modes nearest Γ also stand for the longer waves that the mesh misses, so their shares, and those of the lowest frequencies, depend on the mesh.", "Tunnelling between branches is in the conductivity, and is left out of the shares of the heat and of the medians.", "An element's sites are numbered in the order in which the structure lists them.", "The heat capacity and the diffusivity too are the vibrations' alone.", "The supercells' electrons are smeared by 0.2 eV, which weakens any anomaly that comes from the Fermi surface.", "Wavevectors q are in the reciprocal axes of the conventional cell.", "The values leave out spin–orbit coupling.", "The remaining notes are on the crystal's structure and ground state.", "r²SCAN+U can choose the wrong magnetic order, or give one to a crystal that really has none."], "caution": "Some of these results are doubtful; see the notes after them.", "values": {"conductivity_W_per_m_K": 3.0, "conductivity_by_axis_W_per_m_K": {"a": 3.7, "b": 3.7, "c": 1.7}, "isotopically_pure_conductivity_W_per_m_K": 3.1, "conductivity_in_100_nm_grains_W_per_m_K": 2.5, "conductivity_by_axis_within_one_100_nm_grain_W_per_m_K": {"a": 3.1, "b": 3.1, "c": 1.3}, "frequency_below_which_heat_is_carried_in_100_nm_grains_cm-1": {"50%": 75, "90%": 322}, "percent_of_heat_by_the_lowest_three_branches_in_100_nm_grains": 42, "lattice_thermal_diffusivity_mm2_per_s": 0.92, "isochoric_heat_capacity_MJ_per_m3_K": 3.32, "heat_carriers": {"median_free_path_nm": 17, "median_speed_km_per_s": 3.0, "median_lifetime_ps": 5.9, "percent_of_heat_capacity_that_carries_half_the_heat": 0.5}, "heat_carriers_along_the_best_direction": {"median_speed_km_per_s": 2.0, "median_lifetime_ps": 4.5, "percent_of_heat_capacity_that_carries_half_the_heat": 0.52}, "heat_carriers_along_the_worst_direction": {"median_speed_km_per_s": 2.2, "median_lifetime_ps": 13, "percent_of_heat_capacity_that_carries_half_the_heat": 0.15}, "frequency_below_which_heat_is_carried_cm-1": {"50%": 64, "90%": 279}, "percent_of_heat_by_frequency_cm-1": {"0 to 50": 38, "50 to 100": 27, "100 to 150": 13, "150 to 200": 3, "200 to 250": 5, "250 to 300": 5, "300 to 350": 3, "350 to 400": 2, "over 400": 4}, "percent_of_heat_by_branch": {"1": 19, "2": 21, "3": 11, "4": 5, "5": 6, "6": 1, "7 to 111": 36}, "modes_that_carry_the_most_heat": [{"branch": 1, "at": "q = (1/7, 0, 0)", "equivalent_wavevectors": 6, "frequency_cm-1": 30, "speed_km_per_s": 3.5, "lifetime_ps": 22, "percent_of_heat": 7.8}, {"branch": 2, "at": "q = (1/7, 0, 0)", "equivalent_wavevectors": 6, "frequency_cm-1": 37, "speed_km_per_s": 3.7, "lifetime_ps": 18, "percent_of_heat": 7.7}, {"branch": 2, "at": "q = (1/7, 0, 1/3)", "equivalent_wavevectors": 6, "frequency_cm-1": 45, "speed_km_per_s": 3.6, "lifetime_ps": 18, "percent_of_heat": 5.9}, {"branch": 3, "at": "q = (1/7, 0, 0)", "equivalent_wavevectors": 6, "frequency_cm-1": 64, "speed_km_per_s": 5.5, "lifetime_ps": 6.0, "percent_of_heat": 5.6}, {"branch": 1, "at": "q = (1/7, 0, 1/3)", "equivalent_wavevectors": 6, "frequency_cm-1": 42, "speed_km_per_s": 3.2, "lifetime_ps": 14, "percent_of_heat": 3.6}, {"branch": 3, "at": "q = (0, 0, 1/3)", "equivalent_wavevectors": 2, "frequency_cm-1": 43, "speed_km_per_s": 5.0, "lifetime_ps": 14, "percent_of_heat": 3.3}, {"branch": 2, "at": "q = (0, 1/7, 1/3)", "equivalent_wavevectors": 6, "frequency_cm-1": 44, "speed_km_per_s": 3.3, "lifetime_ps": 12, "percent_of_heat": 3.3}, {"branch": 5, "at": "q = (0, 1/7, 1/3)", "equivalent_wavevectors": 6, "frequency_cm-1": 75, "speed_km_per_s": 4.8, "lifetime_ps": 5.0, "percent_of_heat": 3.0}], "heat_capacity_weighted_anharmonic_linewidth_percent_of_frequency": 2.4, "cubic_forces_at_classical_thermal_displacements_percent_of_harmonic": 22, "four_phonon_percent_of_heat_carrying_phonons_scattering": 11, "tunnelling_percent_of_conductivity": 19}, "structure": {"cell": {"a": 5.881, "c": 14.231}, "sites": [["Ba", "2d", "1/3", "2/3", 0.4247], ["Zn", "2d", "1/3", "2/3", 0.9551], ["Ga", "2c", 0, 0, 0.3728], ["Cr", "1a", 0, 0, 0], ["Cr", "6i", 0.1685, 0.8315, 0.1688], ["Sn", "2d", "1/3", "2/3", 0.6826], ["O", "2c", 0, 0, 0.2396], ["O", "2d", "1/3", "2/3", 0.0952], ["O", "6i", 0.1509, 0.8491, 0.9121], ["O", "6i", 0.1733, 0.8267, 0.5931], ["O", "6i", 0.493, 0.507, 0.2409]], "relaxed_in": "r²SCAN+U (U = 1 eV on Cr)", "starting_structure": "a calculated one from the Materials Project"}, "ground_state": {"method": "r²SCAN+U", "program": "dft", "energy_above_hull_meV_per_atom": 0, "magnetic_order": "ferrimagnetic", "kind_of_order_is_decided_in_this_method": false}, "notes_on_the_results": {"notes": ["In r²SCAN+U the crystal has no gap, or one of under 0.1 eV. Heat that electrons carry, which is most of a good metal's, is left out, and so is their scattering of phonons. In our test, InAs, InSb and black phosphorus, whose calculated gaps are under 0.1 eV, came within 13% of their measured conductivities. Cu, TiC and θ-TaN came within 15% of the lattice's part in published calculations that have that scattering, but W was 4 times as high. Al was about 2 to 3.5 times as high as published even without it. TiN, HfN, TaC and NbC, which were checked for their high values, were 4 to 9 times as high as published lattice parts.", "The conductivity would be 11% higher without four-phonon scattering, and unchanged in the relaxation-time approximation.", "Our own correction for the longest sound waves, which phono3py's mesh samples poorly, gives 15% of the conductivity.", "The grains' walls are taken to scatter every phonon. The conductivity in grains includes 0.58 W/(m K) of tunnelling, which was calculated again with the walls' scattering added to the modes' widths. The values by axis within one grain include tunnelling.", "Tunnelling isn't calculated again for the mean values without four-phonon scattering and with one isotope of each element, but is held at 0.58 W/(m K).", "By the fitted force constants, the lowest optical mode at Γ is 62 cm⁻¹, moving the atoms mostly perpendicular to c, with 26% of its kinetic energy on Sn, 22% on O, 19% on Ba, 18% on Cr (18% on Cr2) and 13% on Ga; and the lowest mode of the waves that double the cell, at A, is 32 cm⁻¹, moving the atoms mostly perpendicular to c, with 32% of its kinetic energy on Cr (27% on Cr2), 26% on O, 16% on Sn and 13% on Zn. Under 40 cm⁻¹ the fit can be off by tens of cm⁻¹, and can hide a weak instability. A mode can be low because its atoms are heavy, so these shares needn't show which atom is held most loosely.", "A separate calculation of its harmonic spectrum, by frozen waves, found no imaginary mode at its own wavevectors.", "The remaining notes are on the crystal's structure and ground state.", "The magnetic order is undecided, since the lowest states are too close to rank with confidence.", "The ground state's Fermi level lies less than 0.1 eV below a gap of about 2.3 eV, with 1 hole between them for every 37 atoms. A functional without exact exchange, or a high symmetry, can spread out a carrier that the real crystal traps.", "The crystal comes out as a metal with its U, which suits insulators: a U favours moments, and an order of charges or orbitals that would open a gap can be missed."]}, "run_times": {"this_property": ["Drawing of randomly displaced supercells: 3 s on 4 vCPUs (AMD EPYC).", "r²SCAN+U single point, 42 runs (spin-polarised): from 3.6 min (111 atoms, 18 k-points) to 19 min (185 atoms, 20 k-points) on 16 vCPUs, summing to 6.6 h.", "r²SCAN+U single point, 2 runs (185 atoms, 36 k-points, spin-polarised): 16 to 17 min each on 32 vCPUs (Intel Xeon).", "phono3py and FourPhonon, phonon Boltzmann transport with three-phonon scattering and randomly sampled four-phonon processes, after a fit of force constants to given forces (37 atoms, 147 three-phonon q-points): 5.3 min on 16 vCPUs (AMD EPYC).", "Together these used 125 vCPU-hours."]}}